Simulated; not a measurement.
{"material": "TiN on SiGe(001)", "family": "metallic compounds on silicon and germanium", "design": {"semiconductor": "SiGe", "face": "(001)", "contact": "TiN"}, "name": "TiN on SiGe(001)", "semiconductor": "SiGe", "semiconductor_face": "(001)", "contact": "TiN", "contact_structure": "rock salt", "contact_space_group": "Fm-3m", "spin": "none, so any magnetic order is left out", "terminating_element": null, "segregated_element": null, "method": "Periodic cells of alternating semiconductor and contact, each with two interfaces and its own orientation of the contact, which takes the strain. The learned potential PET-MAD chose each cell's endings and arrangement. Our DFT code then relaxed all but the semiconductor's middle in r²SCAN (PAW, 480 eV). A barrier joins r²SCAN's Fermi level to the bulk's HSE06 band edges through the electrostatic potential in that middle, with spin–orbit coupling in the valence edge. It and the interface energy are means of the cell's two interfaces. The interface energy is against the bulk semiconductor and the strained contact, whose strain energy is the learned potential's, at the chemical potentials given, and against the pure element for any added atoms. A relaxation has settled once its forces are under 0.12 eV/Å and the next step promises under 0.03 eV, or once they are under 0.35 eV/Å and two steps have gained under 0.03 eV.", "check_against_measurements": {"summary": "This method failed its comparison with measurements on such contacts. Against published barriers of 12 compound contacts on Si and Ge, half of them sputtered nitrides and most with one reading, it was 0.30 eV off (root mean square). The difference between two contacts was 0.36 eV off, which is worse than the 0.26 eV of predicting none, and had the right sign in only 7 of 18 pairs that differ by 0.2 eV or more. Three of the nitrides, including the worst miss, had an amorphous layer at the interface, which the calculation lacks, but it fails without them too. SiGe and interface energies are unchecked. So these values are this method's, and aren't known to be a real contact's.", "properties": {}}, "notes": ["with one cell, the barrier is that of the arrangement found, and another search could give a different one", "every interface is clean and at 0 K; the search lets the outer 3 to 4 Å of each crystal mix, which for a reactive metal can take up most or all of the contact, as that may be only 11 Å thick", "the search is short and can miss the lowest arrangement, and the barriers have no image lowering or band bending", "the k-mesh is shifted to leave out the zone's centre, so states at a band's very edge aren't sampled; a negative barrier means that the Fermi level lies in the band, and its size is rough", "VASP supplied the band edges' small steps from the k-mesh to the true extrema, and the spin–orbit shift", "SiGe is an ordered crystal, which stands for the alloy with equal parts"], "caution": "Some of these results are doubtful; see the notes after them.", "electron_barrier_eV": 1.01, "hole_barrier_eV": 0.03, "hse06_band_gap_eV": 1.03, "interface_energy_J_per_m2": 1.7, "values_are": "means over the cells", "cells_without_a_result": 0, "barrier_standard_error_eV": 0.14, "barrier_standard_error_is": "from the 0.14 eV by which such a contact's cells usually scatter", "chemical_potentials_against_the_elements_eV": {"Si": 0.01, "Ge": 0.01, "Ti": -1.95, "N": -1.95}, "cells": [{"contact_face": "(100)", "contact_strains_percent": [-2.4, -2.4], "area_angstrom2": 76.9, "formula": "Ge45N63Si40Ti63", "electron_barrier_eV": 1.01, "hole_barrier_eV": 0.03, "interface_energy_J_per_m2": 1.7, "k_mesh": [4, 4, 1], "largest_force_eV_per_angstrom": 0.094, "relaxation_settled": true, "thickest_mixed_layer_angstrom": 0.0, "contact_atoms": 126, "contact_atoms_over_3.6_angstrom_from_the_semiconductors": 94, "structure_from_the_learned_potential": {"lattice_angstrom": [[3.921, 7.841, 0.0], [-7.841, 3.921, 0.0], [-1.678, -3.283, 40.295]], "species": ["N", "N", "N", "N", "N", "N", "N", "N", "Ti", "Ti", "Ti", "N", "Ti", "Ti", "Ti", "Ti", "Ti", "Ti", "Ti", "Ti", "Ti", "Ti", "Ti", "N", "Ti", "N", "N", "N", "N", "N", "Ti", "Ti", "Ti", "N", "N", "N", "Ge", "Ge", "Ge", "Ge", "Ge", "Si", "Si", "Si", "Si", "Si", "Ge", "Ge", "Ge", "Ge", "Ge", "Si", "Si", "Si", "Si", "Si", "Ge", "Ge", "Ge", "Ge", "Ge", "Si", "Si", "Si", "Si", "Si", "Ge", "Ge", "Ge", "Ge", "Ge", "Si", "Si", "Si", "Si", "Si", "Ge", "Ge", "Ge", "Ge", "Ge", "Si", "Si", "Si", "Si", "Si", "Ge", "Ge", "Ge", "Ge", "Ge", "Si", "Si", "Si", "Si", "Si", "Ge", "Ge", "Ge", "Ge", "Ge", "Si", "Si", "Si", "Si", "Si", "Ge", "Ge", "Ge", "Ge", "Ge", "Si", "Si", "Si", "Si", "Si", "Ge", "Ge", "Ge", "Ge", "Ge", "N", "Ti", "N", "N", "Ti", "Ti", "N", "N", "N", "N", "N", "Ti", "Ti", "N", "Ti", "Ti", "Ti", "Ti", "Ti", "Ti", "Ti", "Ti", "Ti", "N", "Ti", "Ti", "N", "Ti", "Ti", "N", "N", "N", "N", "N", "N", "N", "N", "N", "N", "N", "N", "N", "N", "N", "N", "Ti", "Ti", "Ti", "Ti", "Ti", "Ti", "Ti", "Ti", "Ti", "N", "N", "N", "N", "N", "N", "N", "N", "N", "Ti", "Ti", "Ti", "Ti", "Ti", "Ti", "Ti", "Ti", "Ti", "N", "N", "N", "N", "N", "N", "N", "N", "N", "Ti", "Ti", "Ti", "Ti", "Ti", "Ti", "Ti", "Ti", "Ti"], "cartesian_positions_angstrom": [[-0.789, 8.355, -15.154], [-3.42, 9.657, -15.148], [-6.027, 4.434, -15.154], [1.818, 7.039, -15.148], [-4.709, 7.038, -15.134], [-3.414, 3.115, -15.135], [-2.104, 5.735, -15.136], [-0.786, 1.819, -15.125], [-1.46, 10.31, -15.196], [-0.146, 6.381, -15.19], [-2.766, 7.709, -15.191], [0.501, 4.431, -15.119], [3.774, 7.7, -15.189], [-4.059, 5.075, -15.186], [1.162, 2.492, -15.18], [1.18, 9.021, -15.183], [2.465, 5.066, -15.18], [-1.454, 3.764, -15.165], [-0.793, 8.358, -13.128], [-6.022, 4.432, -13.142], [1.814, 7.036, -13.135], [-2.107, 5.739, -13.096], [-4.694, 7.038, -13.0], [-2.727, 7.707, -13.044], [-3.421, 9.666, -13.003], [1.206, 2.48, -13.034], [-1.488, 10.318, -13.038], [-4.068, 5.056, -13.037], [2.445, 5.07, -13.023], [-0.151, 6.426, -13.029], [-0.779, 1.812, -12.979], [-3.428, 3.109, -12.975], [0.492, 4.427, -12.946], [-1.477, 3.779, -13.006], [3.777, 7.702, -12.995], [1.193, 8.982, -12.99], [-3.855, 9.282, -10.352], [-3.886, 2.396, -10.402], [-0.084, 2.413, -10.338], [-3.994, 6.678, -10.335], [0.053, 5.058, -10.314], [-1.973, 5.875, -9.157], [-5.912, 5.971, -9.047], [1.994, 5.762, -9.047], [-1.893, 9.771, -9.064], [-2.016, 2.012, -8.994], [-5.903, 3.938, -7.705], [1.962, 7.81, -7.706], [-1.843, 7.81, -7.664], [-2.056, 3.971, -7.62], [-5.881, 7.831, -7.535], [0.053, 7.829, -6.238], [-3.988, 3.934, -6.236], [-3.854, 7.832, -6.257], [-0.009, -0.002, -6.281], [-0.05, 3.934, -6.236], [-3.921, 1.96, -4.852], [-3.921, 5.881, -4.852], [-3.921, 9.802, -4.852], [0.0, 1.96, -4.852], [0.0, 5.881, -4.852], [1.96, 5.881, -3.465], [-1.96, 1.96, -3.465], [-1.96, 5.881, -3.465], [-1.96, 9.802, -3.465], [-5.881, 5.881, -3.465], [1.96, 7.841, -2.079], [-1.96, 3.921, -2.079], [-1.96, 7.841, -2.079], [-5.881, 3.921, -2.079], [1.96, 3.921, -2.079], [-3.921, 7.841, -0.693], [0.0, 0.0, -0.693], [0.0, 3.921, -0.693], [0.0, 7.841, -0.693], [-3.921, 3.921, -0.693], [-3.921, 9.802, 0.693], [0.0, 1.96, 0.693], [0.0, 5.881, 0.693], [-3.921, 1.96, 0.693], [-3.921, 5.881, 0.693], [-1.96, 5.881, 2.079], [-1.96, 9.802, 2.079], [-5.881, 5.881, 2.079], [1.96, 5.881, 2.079], [-1.96, 1.96, 2.079], [-1.96, 7.841, 3.465], [-5.881, 3.921, 3.465], [1.96, 3.921, 3.465], [1.96, 7.841, 3.465], [-1.96, 3.921, 3.465], [0.0, 3.921, 4.852], [0.0, 7.841, 4.852], [-3.921, 3.921, 4.852], [-3.921, 7.841, 4.852], [0.0, 0.0, 4.852], [0.002, 5.881, 6.222], [-3.922, 1.972, 6.266], [-3.92, 5.879, 6.251], [-3.911, 9.786, 6.261], [-0.011, 1.959, 6.232], [1.942, 5.826, 7.622], [-5.904, 5.81, 7.622], [-1.938, 5.929, 7.626], [-1.948, 2.026, 7.656], [-1.957, 9.788, 7.69], [1.975, 7.832, 8.926], [-5.932, 7.738, 9.011], [-1.918, 4.035, 9.062], [-1.916, 7.831, 9.102], [-5.895, 3.899, 9.102], [-3.966, 7.776, 10.377], [3.833, 7.799, 10.44], [0.128, 7.863, 10.445], [-3.884, 3.986, 10.459], [0.013, 3.895, 10.556], [0.831, 5.921, 11.711], [-0.788, 1.871, 11.734], [-4.364, 9.701, 11.73], [-3.391, 2.017, 11.744], [-4.362, 5.91, 11.794], [-3.11, 7.057, 14.387], [1.441, 6.354, 14.346], [-1.829, 9.64, 14.388], [2.094, 4.386, 14.402], [-3.783, 9.005, 14.373], [-5.079, 6.354, 14.371], [-0.553, 5.713, 14.424], [0.801, 8.308, 14.42], [3.392, 7.068, 14.427], [-4.445, 4.376, 14.431], [0.817, 1.796, 14.434], [-3.794, 2.44, 14.396], [-1.165, 1.171, 14.395], [-1.835, 3.135, 14.436], [0.132, 3.756, 14.491], [-2.489, 5.068, 14.52], [-1.166, 7.675, 14.532], [-6.403, 3.76, 14.535], [2.107, 4.41, 16.559], [0.806, 8.33, 16.574], [3.38, 7.027, 16.574], [-3.149, 7.044, 16.576], [0.797, 1.804, 16.58], [1.44, 6.363, 16.515], [-1.828, 9.638, 16.582], [-1.837, 3.1, 16.587], [-3.789, 8.996, 16.518], [-0.51, 5.718, 16.586], [-4.439, 4.404, 16.59], [0.136, 3.757, 16.53], [-1.166, 1.154, 16.529], [-5.084, 6.368, 16.528], [-1.168, 7.679, 16.543], [-3.785, 2.442, 16.541], [-6.404, 3.755, 16.547], [-2.484, 5.072, 16.546], [-4.439, 4.411, 18.724], [-1.824, 3.105, 18.724], [0.789, 1.798, 18.722], [-1.825, 9.639, 18.72], [0.79, 8.331, 18.72], [3.402, 7.026, 18.719], [-3.131, 7.027, 18.714], [-0.517, 5.718, 18.723], [2.096, 4.412, 18.711], [-1.171, 7.682, 18.665], [1.443, 6.373, 18.674], [-3.789, 8.988, 18.668], [-2.482, 5.066, 18.673], [0.136, 3.76, 18.666], [-5.091, 6.375, 18.676], [-3.784, 2.451, 18.68], [-1.174, 1.147, 18.676], [-6.4, 3.76, 18.668], [-3.784, 2.451, 20.85], [-1.17, 1.145, 20.846], [-6.398, 3.757, 20.842], [-1.17, 7.679, 20.841], [1.444, 6.371, 20.845], [-3.784, 8.987, 20.842], [-2.475, 5.065, 20.844], [0.137, 3.759, 20.844], [-5.091, 6.373, 20.84], [-0.516, 5.721, 20.849], [2.097, 4.414, 20.84], [-3.132, 7.028, 20.844], [-1.824, 3.106, 20.845], [0.79, 1.8, 20.85], [-4.438, 4.414, 20.845], [0.79, 8.333, 20.848], [3.402, 7.028, 20.846], [-1.824, 9.64, 20.845], [0.791, 8.333, 22.976], [3.406, 7.027, 22.97], [-1.822, 9.64, 22.968], [-0.514, 5.719, 22.973], [2.098, 4.414, 22.966], [-3.13, 7.027, 22.963], [-1.822, 3.106, 22.969], [0.79, 1.798, 22.971], [-4.436, 4.412, 22.965], [0.138, 3.76, 23.027], [-5.093, 6.373, 23.011], [-2.477, 5.07, 23.02], [-1.171, 1.146, 23.018], [-6.397, 3.763, 23.017], [-3.784, 2.452, 23.027], [1.444, 6.378, 23.024], [-3.784, 8.989, 23.022], [-1.169, 7.68, 23.014]]}, "structure_relaxed_in_r2scan": {"lattice_angstrom": [[3.921, 7.841, 0.0], [-7.841, 3.921, 0.0], [-1.671, -3.28, 40.229]], "species": ["N", "N", "N", "N", "N", "N", "N", "N", "Ti", "Ti", "Ti", "N", "Ti", "Ti", "Ti", "Ti", "Ti", "Ti", "Ti", "Ti", "Ti", "Ti", "Ti", "N", "Ti", "N", "N", "N", "N", "N", "Ti", "Ti", "Ti", "N", "N", "N", "Ge", "Ge", "Ge", "Ge", "Ge", "Si", "Si", "Si", "Si", "Si", "Ge", "Ge", "Ge", "Ge", "Ge", "Si", "Si", "Si", "Si", "Si", "Ge", "Ge", "Ge", "Ge", "Ge", "Si", "Si", "Si", "Si", "Si", "Ge", "Ge", "Ge", "Ge", "Ge", "Si", "Si", "Si", "Si", "Si", "Ge", "Ge", "Ge", "Ge", "Ge", "Si", "Si", "Si", "Si", "Si", "Ge", "Ge", "Ge", "Ge", "Ge", "Si", "Si", "Si", "Si", "Si", "Ge", "Ge", "Ge", "Ge", "Ge", "Si", "Si", "Si", "Si", "Si", "Ge", "Ge", "Ge", "Ge", "Ge", "Si", "Si", "Si", "Si", "Si", "Ge", "Ge", "Ge", "Ge", "Ge", "N", "Ti", "N", "N", "Ti", "Ti", "N", "N", "N", "N", "N", "Ti", "Ti", "N", "Ti", "Ti", "Ti", "Ti", "Ti", "Ti", "Ti", "Ti", "Ti", "N", "Ti", "Ti", "N", "Ti", "Ti", "N", "N", "N", "N", "N", "N", "N", "N", "N", "N", "N", "N", "N", "N", "N", "N", "Ti", "Ti", "Ti", "Ti", "Ti", "Ti", "Ti", "Ti", "Ti", "N", "N", "N", "N", "N", "N", "N", "N", "N", "Ti", "Ti", "Ti", "Ti", "Ti", "Ti", "Ti", "Ti", "Ti", "N", "N", "N", "N", "N", "N", "N", "N", "N", "Ti", "Ti", "Ti", "Ti", "Ti", "Ti", "Ti", "Ti", "Ti"], "cartesian_positions_angstrom": [[-0.794, 8.338, -15.102], [-3.427, 9.658, -15.126], [-6.034, 4.437, -15.108], [1.799, 7.046, -15.104], [-4.721, 7.022, -15.105], [-3.426, 3.118, -15.116], [-2.113, 5.74, -15.091], [-0.787, 1.805, -15.101], [-1.471, 10.304, -15.158], [-0.152, 6.328, -15.14], [-2.798, 7.73, -15.162], [0.497, 4.43, -15.109], [3.774, 7.674, -15.145], [-4.053, 5.061, -15.141], [1.141, 2.514, -15.129], [1.179, 9.05, -15.14], [2.467, 5.057, -15.151], [-1.456, 3.751, -15.136], [-0.808, 8.358, -13.084], [-6.02, 4.414, -13.087], [1.805, 7.039, -13.095], [-2.129, 5.732, -13.028], [-4.697, 7.028, -12.926], [-2.742, 7.704, -13.037], [-3.433, 9.658, -12.916], [1.206, 2.47, -13.029], [-1.493, 10.308, -13.021], [-4.078, 5.044, -13.043], [2.424, 5.067, -12.998], [-0.158, 6.42, -13.036], [-0.778, 1.818, -12.931], [-3.451, 3.086, -12.882], [0.473, 4.43, -12.75], [-1.476, 3.777, -12.991], [3.771, 7.696, -12.979], [1.194, 8.981, -12.969], [-3.854, 9.243, -10.323], [-3.911, 2.392, -10.359], [-0.076, 2.463, -10.33], [-3.954, 6.638, -10.331], [0.022, 5.102, -10.265], [-1.973, 5.888, -9.09], [-5.903, 5.976, -9.048], [2.0, 5.771, -9.032], [-1.915, 9.773, -9.02], [-2.009, 2.011, -8.983], [-5.902, 3.959, -7.689], [1.967, 7.809, -7.696], [-1.847, 7.82, -7.626], [-2.052, 3.974, -7.594], [-5.877, 7.831, -7.53], [0.063, 7.831, -6.226], [-3.987, 3.929, -6.226], [-3.86, 7.832, -6.242], [-0.01, -0.001, -6.272], [-0.04, 3.931, -6.229], [-3.921, 1.96, -4.852], [-3.921, 5.881, -4.852], [-3.921, 9.802, -4.852], [0.0, 1.96, -4.852], [0.0, 5.881, -4.852], [1.96, 5.881, -3.465], [-1.96, 1.96, -3.465], [-1.96, 5.881, -3.465], [-1.96, 9.802, -3.465], [-5.881, 5.881, -3.465], [1.96, 7.841, -2.079], [-1.96, 3.921, -2.079], [-1.96, 7.841, -2.079], [-5.881, 3.921, -2.079], [1.96, 3.921, -2.079], [-3.921, 7.841, -0.693], [0.0, 0.0, -0.693], [0.0, 3.921, -0.693], [0.0, 7.841, -0.693], [-3.921, 3.921, -0.693], [-3.921, 9.802, 0.693], [0.0, 1.96, 0.693], [0.0, 5.881, 0.693], [-3.921, 1.96, 0.693], [-3.921, 5.881, 0.693], [-1.96, 5.881, 2.079], [-1.96, 9.802, 2.079], [-5.881, 5.881, 2.079], [1.96, 5.881, 2.079], [-1.96, 1.96, 2.079], [-1.96, 7.841, 3.465], [-5.881, 3.921, 3.465], [1.96, 3.921, 3.465], [1.96, 7.841, 3.465], [-1.96, 3.921, 3.465], [0.0, 3.921, 4.852], [0.0, 7.841, 4.852], [-3.921, 3.921, 4.852], [-3.921, 7.841, 4.852], [0.0, 0.0, 4.852], [-0.001, 5.883, 6.219], [-3.928, 1.972, 6.26], [-3.924, 5.88, 6.243], [-3.917, 9.789, 6.257], [-0.014, 1.96, 6.227], [1.94, 5.839, 7.615], [-5.901, 5.813, 7.61], [-1.946, 5.942, 7.611], [-1.953, 2.019, 7.636], [-1.962, 9.79, 7.679], [1.968, 7.841, 8.923], [-5.942, 7.747, 8.981], [-1.937, 4.034, 9.016], [-1.929, 7.839, 9.092], [-5.924, 3.904, 9.087], [-3.98, 7.788, 10.373], [3.82, 7.811, 10.445], [0.109, 7.877, 10.43], [-3.891, 3.962, 10.415], [-0.009, 3.906, 10.483], [0.78, 5.898, 11.663], [-0.759, 1.924, 11.721], [-4.427, 9.716, 11.73], [-3.364, 2.024, 11.724], [-4.356, 5.887, 11.754], [-3.106, 7.064, 14.37], [1.446, 6.344, 14.152], [-1.821, 9.643, 14.378], [2.095, 4.395, 14.393], [-3.783, 9.015, 14.346], [-5.049, 6.342, 14.277], [-0.545, 5.715, 14.438], [0.81, 8.296, 14.407], [3.404, 7.085, 14.428], [-4.435, 4.382, 14.428], [0.828, 1.793, 14.45], [-3.785, 2.438, 14.331], [-1.155, 1.178, 14.306], [-1.828, 3.129, 14.437], [0.142, 3.751, 14.439], [-2.482, 5.069, 14.488], [-1.169, 7.678, 14.494], [-6.383, 3.773, 14.493], [2.122, 4.416, 16.55], [0.818, 8.337, 16.542], [3.357, 7.02, 16.532], [-3.174, 7.051, 16.537], [0.81, 1.823, 16.536], [1.443, 6.372, 16.513], [-1.802, 9.642, 16.554], [-1.852, 3.073, 16.57], [-3.772, 9.006, 16.499], [-0.454, 5.724, 16.547], [-4.433, 4.407, 16.562], [0.134, 3.76, 16.494], [-1.15, 1.151, 16.516], [-5.085, 6.366, 16.523], [-1.173, 7.671, 16.515], [-3.785, 2.445, 16.524], [-6.405, 3.762, 16.514], [-2.466, 5.081, 16.504], [-4.439, 4.418, 18.684], [-1.812, 3.112, 18.687], [0.793, 1.792, 18.68], [-1.827, 9.642, 18.679], [0.798, 8.324, 18.678], [3.409, 7.038, 18.675], [-3.119, 7.025, 18.67], [-0.519, 5.726, 18.681], [2.096, 4.413, 18.677], [-1.162, 7.698, 18.681], [1.451, 6.361, 18.721], [-3.797, 8.985, 18.67], [-2.487, 5.055, 18.68], [0.15, 3.761, 18.658], [-5.086, 6.39, 18.718], [-3.773, 2.448, 18.687], [-1.18, 1.161, 18.719], [-6.383, 3.75, 18.678], [-3.779, 2.453, 20.82], [-1.172, 1.144, 20.817], [-6.393, 3.764, 20.812], [-1.162, 7.681, 20.807], [1.446, 6.377, 20.825], [-3.785, 8.983, 20.82], [-2.479, 5.068, 20.817], [0.143, 3.76, 20.824], [-5.085, 6.375, 20.818], [-0.52, 5.714, 20.82], [2.095, 4.416, 20.807], [-3.116, 7.034, 20.817], [-1.811, 3.12, 20.809], [0.787, 1.798, 20.821], [-4.435, 4.406, 20.816], [0.787, 8.336, 20.821], [3.421, 7.022, 20.815], [-1.83, 9.64, 20.813], [0.796, 8.341, 22.963], [3.408, 7.018, 22.956], [-1.826, 9.644, 22.948], [-0.511, 5.71, 22.96], [2.101, 4.423, 22.952], [-3.132, 7.03, 22.947], [-1.825, 3.111, 22.952], [0.784, 1.801, 22.953], [-4.427, 4.403, 22.948], [0.145, 3.751, 22.988], [-5.101, 6.362, 22.924], [-2.472, 5.09, 22.956], [-1.164, 1.145, 22.907], [-6.394, 3.775, 22.948], [-3.786, 2.439, 22.958], [1.437, 6.395, 22.935], [-3.774, 8.975, 22.963], [-1.162, 7.673, 22.927]]}}], "notes_on_the_results": {"notes": ["at hole barriers under 0.13 eV the Fermi level is inside r²SCAN's own valence band, whose holes may hold the barrier up"]}, "run_times": ["structure search with the learned potential PET-MAD, 6 runs (106 to 229 atoms): 494 to 1,172 s each on 16 vCPUs (AMD EPYC, Intel Xeon).", "r²SCAN relaxation in our DFT code (211 atoms): 402 s on 16 vCPUs (AMD EPYC).", "r²SCAN single point in our DFT code (211 atoms): 386 s on 60 vCPUs (AMD EPYC)."]}